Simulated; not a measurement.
{"formula": "C17H10BrNO4", "space_group": "P2_1", "property": "effective masses", "method": {"name": "r²SCAN+rVV10 without spin–orbit coupling or phonons, as the bare bands' conductivity masses, averaged over each edge's carriers at 300 K", "program": "The DFT code and BoltzTraP2 26.3.1"}, "notes": ["A carrier's mass is the harmonic mean over directions.", "The distance to the next band is the least at one k-point, among the states within 0.1 eV of the edge.", "A density-of-states mass gives the effective density of states at 300 K, and can lie under the conductivity mass where a band isn't parabolic.", "Values are capped at 50 mₑ. A heavier mass is only rough, and the interpolation's noise can make it far too light.", "Coordinates of k are in the reciprocal axes of the conventional cell.", "The remaining notes are on the crystal's structure and ground state.", "In a crystal of molecules, the gap in r²SCAN+rVV10 was typically 35 to 45% narrower than by G₀W₀ in our tests."], "values": {"electron_mass_mₑ": 19, "electron_masses_by_direction_mₑ": {"along b": 9.4, "at 11° from the normal to the bc plane": 25, "at 11° from c": "over 50"}, "electron_density_of_states_mass_mₑ": 13, "effective_density_of_conduction_states_at_300_K_per_cm3": 1.1e+21, "conduction_bottom_at": "near k = (0.5, 0.42, −0.01)", "distance_to_the_next_conduction_band_eV": 0.0, "hole_mass_mₑ": 28, "hole_masses_by_direction_mₑ": {"along b": 18, "at 11° from [101]": 26, "at 16° from [10−1]": "over 50"}, "hole_density_of_states_mass_mₑ": 10, "effective_density_of_valence_states_at_300_K_per_cm3": 8.1e+20, "valence_top_at": "Γ", "distance_to_the_next_valence_band_eV": 0.0}, "structure": {"cell": {"a": 9.054, "b": 5.403, "c": 14.563, "beta": 93.31}, "sites": [["C", "2a", 0.0142, 0, 0.3313], ["C", "2a", 0.0502, 0.4406, 0.428], ["C", "2a", 0.0846, 0.8864, 0.618], ["C", "2a", 0.1036, 0.6669, 0.6676], ["C", "2a", 0.1358, 0.0306, 0.0156], ["C", "2a", 0.1491, 0.0507, 0.3776], ["C", "2a", 0.1473, 0.9506, 0.1065], ["C", "2a", 0.1656, 0.2729, 0.4245], ["C", "2a", 0.2081, 0.9323, 0.8511], ["C", "2a", 0.2026, 0.8878, 0.9506], ["C", "2a", 0.2233, 0.7328, 0.1314], ["C", "2a", 0.2432, 0.5984, 0.7193], ["C", "2a", 0.2795, 0.671, 0.9754], ["C", "2a", 0.2921, 0.7205, 0.8135], ["C", "2a", 0.2908, 0.5909, 0.066], ["C", "2a", 0.3423, 0.5593, 0.8936], ["C", "2a", 0.3762, 0.7517, 0.7279], ["H", "2a", -0.0008, 0.8279, 0.2938], ["H", "2a", 0.0645, 0.6107, 0.4665], ["H", "2a", 0.0774, 0.1989, 0.9956], ["H", "2a", 0.0984, 0.0592, 0.1594], ["H", "2a", 0.1745, 1.0178, 0.6143], ["H", "2a", 0.2397, 0.9202, 0.3763], ["H", "2a", 0.2321, 0.676, 0.2028], ["H", "2a", 0.2655, 0.4012, 0.7237], ["H", "2a", 0.3519, 0.4248, 0.0855], ["H", "2a", 0.384, 0.9384, 0.7012], ["O", "2a", 0.1535, 0.1044, 0.8074], ["O", "2a", 0.3718, 0.2478, 0.2412], ["O", "2a", 0.419, 0.3758, 0.8906], ["O", "2a", 0.4704, 0.9159, 0.3016], ["N", "2a", 0.4771, 0.1259, 0.2717], ["Br", "2a", 0.3499, 0.3505, 0.4873]], "relaxed_in": "r²SCAN+rVV10", "starting_structure": "a measured one from the Crystallography Open Database"}, "ground_state": {"method": "r²SCAN+rVV10", "program": "dft", "energy_above_hull_meV_per_atom": 397, "magnetic_order": "none"}, "notes_on_the_results": {"notes": ["Electrons, whose edge lies at a point near k = (0.5, 0.42, −0.01): 9.37 mₑ along b, 25.1 at 11° from the normal to the bc plane and 79 at 11° from c, with a harmonic mean of 18.8. Their density-of-states mass, with all bands and valleys, is 12.5 mₑ. At the edge's own wavevector, the next band lies 0.03 eV higher. Among the states within 0.1 eV of the edge, that vertical distance falls to zero.", "Holes, whose edge lies at Γ: 17.6 mₑ along b, 26.3 at 11° from [101] and 76 at 16° from [10−1], with a harmonic mean of 27.7. Their density-of-states mass, with all bands and valleys, is 10.2 mₑ. At the edge's own wavevector, the next band lies 0.10 eV lower. Among the states within 0.1 eV of the edge, that vertical distance falls to zero.", "The remaining notes are on the crystal's structure and ground state.", "Its volume ends 5% smaller than in the measured structure from which it began. The calculation leaves out thermal and zero-point expansion."], "on_the_method": {"known_error": "We have no test on crystals of molecules or on bands as narrow as its electrons' and holes', whose masses depend strongly on the functional, and whose real carriers often hop as small polarons."}}, "run_times": {"this_property": ["r²SCAN+rVV10 single point with band energies, 5 runs (66 atoms, 16 k-points): from 17 s (bands at 1 k-point) to 4.8 min (bands at 320 k-points) on 16 vCPUs (Intel Xeon), summing to 12 min.", "BoltzTraP2, band interpolation and Boltzmann transport (66 atoms, 8 bands, 96 irreducible k-points): 2 s on 4 vCPUs (Intel Xeon).", "Together these used 3.1 vCPU-hours."]}}